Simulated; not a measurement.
{"formula": "V3Te4Se2", "space_group": "C2/m", "property": "electric field gradients and quadrupole couplings", "method": {"name": "r²SCAN+rVV10", "program": "dft", "known_error": "In our tests on 74 crystals, none a known magnet or with a U, 83 quadrupole couplings lay typically 10% from the measured ones, but small ones can be far off, and in four salts with nearly degenerate d orbitals Fe's Mössbauer splittings were mostly 1.6 to 3 times too large."}, "notes": ["The gradients are for atoms at rest. Vzz is the tensor's principal value of largest size. A coupling is the size of eQVzz/h, for the isotope's tabulated quadrupole moment Q (Stone, IAEA, INDC(NDS)-0833, 2021). A site's number counts its element's sites in the structure's order.", "Spin–orbit coupling is left out, which can move the gradients at and beside Te. In our tests it moved some heavy elements' by next to nothing, and Bi's in Bi₂Se₃ by over half.", "The gradients are those of the magnetic state, whose order, uneven filling of the orbitals or slight distortion can give a site a gradient or an asymmetry that the structure's symmetry forbids. Where it makes a site's atoms differ, the largest is given. An NQR line leaves out the hyperfine field of that order, which would split it.", "The remaining notes are on the crystal's structure and ground state.", "Without a U, r²SCAN+rVV10 can turn an insulating sulfide or selenide with moments into a metal, as r²SCAN did GaV₄S₈ in our tests, though most such metals had no gap in HSE06 either.", "r²SCAN+rVV10 can give a metal moments that are too large, or that the real one lacks, and can choose the wrong order.", "r²SCAN's large moments on V made several metals' volumes over 5% too large in our tests."], "caution": "Some of these results are doubtful; see the notes after them.", "structure": {"cell": {"a": 14.376, "b": 3.684, "c": 8.616, "beta": 105.41}, "sites": [["V", "2a", 0, 0, 0], ["V", "4i", 0.3606, 0, 0.7036], ["Te", "4i", 0.2913, 0, 0.3713], ["Te", "4i", 0.3598, 0, 0.0028], ["Se", "4i", 0.027, 0, 0.3031]], "relaxed_in": "r²SCAN+rVV10", "starting_structure": "a calculated one, made by putting other elements into a structure from the Materials Project or the Crystallography Open Database and relaxing it with the learned potential PET-OMat"}, "values": {"sites": {"V1": {"Vzz_1e21_V_per_m2": -1.85, "asymmetry": 0.53, "Vzz_axis": "at 66° to its shortest bond (to Se)", "isotope": "51V", "quadrupole_coupling_size_MHz": 2.33, "highest_NQR_line_MHz": 0.485}, "V2": {"Vzz_1e21_V_per_m2": 2.18, "asymmetry": 0.79, "Vzz_axis": "at 88° to its shortest bond (to Se)", "isotope": "51V", "quadrupole_coupling_size_MHz": 2.74, "highest_NQR_line_MHz": 0.548}, "Te1": {"Vzz_1e21_V_per_m2": -24.5, "asymmetry": 0.35}, "Te2": {"Vzz_1e21_V_per_m2": -9.51, "asymmetry": 0.45}, "Se": {"Vzz_1e21_V_per_m2": 7.57, "asymmetry": 0.49}}}, "ground_state": {"method": "r²SCAN+rVV10", "program": "dft", "energy_above_hull_meV_per_atom": 95, "magnetic_order": "ferromagnetic", "kind_of_order_is_decided_in_this_method": false}, "notes_on_the_results": {"notes": ["By Löwdin's projections, V1's d orbitals hold 3.87 electrons, and dxy + dx²−y² − (dxz + dyz)/2 − dz² is −0.08, with z along the axis of Vzz; V2's d orbitals hold 3.85 electrons, and dxy + dx²−y² − (dxz + dyz)/2 − dz² is +0.10, with z along the axis of Vzz. These counts move charge from anions to cations, so they compare only between sites with like neighbours, and to about 0.03 electron. A positive imbalance makes Vzz more positive, but uneven p orbitals, which aren't counted, often outweigh it.", "At Te1, Te2 and Se, a coarser mesh of k-points may change the gradient by up to a quarter, or by 0.04 × 10²¹ V/m² where it is small.", "The remaining notes are on the crystal's structure and ground state.", "The magnetic order is undecided, since the lowest states are too close to rank with confidence."]}, "run_times": {"this_property": ["r²SCAN+rVV10 single point with electric field gradients, 2 runs (9 atoms, spin-polarised): 1.8 min (972 k-points) and 3.0 min (2,100 k-points) on 16 vCPUs (AMD EPYC).", "r²SCAN+rVV10 single point (9 atoms, 480 k-points, spin-polarised): 66 s on 16 vCPUs (AMD EPYC).", "Together these used 95 vCPU-minutes."]}}